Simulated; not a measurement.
{"formula": "SrLa2Fe2O7", "space_group": "I4mm", "property": "lattice thermal conductivity", "of": {"temperature_K": 300}, "method": {"name": "harmonic phonons by finite displacements in r²SCAN+U", "program": "Our DFT code for the forces and phonopy 4.13 for the interpolation, with our own scripts for the force constants and sums", "known_error": "In our tests of r²SCAN, 11 of 136 crystals with a measured structure had an imaginary mode, and in 7 crystals whose lowest mode was at 20i to 73i cm⁻¹, VASP's lay within 9 cm⁻¹ of it."}, "notes": ["Its magnetic state has less symmetry than its space group, as has any distortion that comes with it, which can split modes, and where it makes two kinds of one named point, the softer is listed.", "Wavevectors q are in the reciprocal axes of the conventional cell.", "The remaining notes are on the crystal's structure and ground state.", "In our tests on oxides, the gap in r²SCAN with a U missed measured ones by 0.5 eV on average, and was about as often too wide as too narrow.", "r²SCAN+U can choose the wrong magnetic order, or give one to a crystal that really has none."], "caution": "Some of these results are doubtful; see the notes after them.", "structure": {"cell": {"a": 3.905, "c": 20.406}, "sites": [["Sr", "2a", 0, 0, 0], ["La", "2a", 0, 0, 0.177], ["La", "2a", 0, 0, 0.3654], ["Fe", "2a", 0, 0, 0.5821], ["Fe", "2a", 0, 0, 0.7787], ["O", "2a", 0, 0, 0.4805], ["O", "2a", 0, 0, 0.683], ["O", "2a", 0, 0, 0.882], ["O", "4b", 0, 0.5, 0.0903], ["O", "4b", 0, 0.5, 0.2815]], "relaxed_in": "r²SCAN+U (U = 2.5 eV on Fe)", "starting_structure": "a calculated one from the Materials Project"}, "values": {"conductivity_W_per_m_K": null}, "ground_state": {"method": "r²SCAN+U", "program": "our DFT code", "energy_above_hull_meV_per_atom": 31, "magnetic_order": "antiferromagnetic"}, "notes_on_the_results": {"notes": ["No conductivity was calculated, since the Boltzmann equation needs every phonon to be real.", "There are imaginary modes at 3 of the 5 wavevectors that were calculated. The lowest calculated mode is 141i cm⁻¹ at q = (1/2, 1/2, 0). It has 93% of its kinetic energy on O. O moves furthest. So the crystal would distort at 0 K, unless zero-point motion prevents it. Heat can make such a structure stable, which harmonic phonons can't show."]}, "run_times": {"this_property": ["Our DFT code, r²SCAN+U single point, 97 runs (spin-polarised): from 23 s (24 atoms, 60 k-points) to 2.0 min (48 atoms, 30 k-points) on 16 vCPUs (AMD EPYC), summing to 91 min.", "Our DFT code, PBEsol+U single point (24 atoms, 32 k-points, spin-polarised): 26 s on 4 vCPUs (AMD EPYC).", "Our DFT code, PBEsol+U single point (24 atoms, 128 k-points, spin-polarised): 16 s on 16 vCPUs (AMD EPYC).", "Our DFT code, PBEsol+U relaxation (24 atoms, 32 k-points, spin-polarised, 7 steps): 19 s on 16 vCPUs (AMD EPYC).", "Our DFT code, PBEsol+U single point with band energies, 2 runs (24 atoms, 128 k-points, spin-polarised): 34 s (bands at 40 k-points) and 36 s (bands at 56 k-points) on 16 vCPUs (AMD EPYC).", "Our DFT code, PBEsol+U DFPT permittivity and Born charges with their ground state (24 atoms, 48 k-points, further k-points of its own for the field's response, spin-polarised): 51 s on 16 vCPUs (AMD EPYC).", "phonopy, phonon spectrum and thermal properties from given force constants (12 atoms): 7 s on 4 vCPUs (Intel Xeon).", "phonopy, phonon density of states from given force constants (12 atoms): 4 s on 4 vCPUs (Intel Xeon).", "Together these used 25 vCPU-hours."]}}